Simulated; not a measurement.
{"formula": "CsRbHfO3", "space_group": "C2/c", "property": "spin–orbit splittings at the band edges", "method": {"name": "r²SCAN with spin–orbit coupling", "program": "dft", "known_error": "In our tests on 11 semiconductors with no atom heavier than tellurium, r²SCAN's split-off energies were typically 5% under the measured ones (in Carrier and Wei, arXiv:cond-mat/0403409), while its gaps are usually too narrow, and its spin splittings have had only one test against measurement (Sakano et al., arXiv:1205.3005)."}, "notes": ["The bands, and so the gap, were made self-consistent with spin–orbit coupling, with no atom moved.", "The crystal has an inversion, which with time reversal keeps every level twofold, so no band's spins are split.", "The remaining notes are on the crystal's structure and ground state.", "The gap in r²SCAN is typically 20 to 30% too narrow, by our tests."], "caution": "The crystal's structure or ground state is in some doubt; see the notes after the results.", "values": {"r²SCAN_gap_without_the_coupling_eV": 4.02, "r²SCAN_gap_with_the_coupling_eV": 4.01, "valence_top_at": "Γ", "conduction_bottom_at": "Γ", "valence_spin_splitting_meV": 0, "valence_spin_splitting_coefficient_α_eV_Å": 0, "conduction_spin_splitting_meV": 0, "conduction_spin_splitting_coefficient_α_eV_Å": 0}, "structure": {"cell": {"a": 6.67, "b": 12.977, "c": 5.917, "beta": 95.64}, "sites": [["Cs", "4e", 0, 0.2511, 0.25], ["Rb", "4e", 0, 0.5873, 0.25], ["Hf", "4e", 0, 0.9515, 0.25], ["O", "4e", 0, 0.8035, 0.25], ["O", "8f", 0.1941, 0.0175, 0.4985]], "relaxed_in": "r²SCAN", "starting_structure": "a calculated one from the Alexandria database"}, "ground_state": {"method": "r²SCAN", "program": "dft", "energy_above_hull_meV_per_atom": 19, "magnetic_order": "none"}, "notes_on_the_results": {"notes": ["Without the coupling, neither edge is a threefold level that lies clear of the other bands, so no split-off energy is given.", "The remaining notes are on the crystal's structure and ground state.", "The crystal lies 19 meV per atom above another structure of this formula, one from our own calculations in space group P2_1/m."]}, "run_times": {"this_property": ["r²SCAN+SOC single point with band energies (12 atoms, 45 k-points, with a search for the band edges over many further k-points): 12 s on 16 vCPUs (AMD EPYC)."]}}